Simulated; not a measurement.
{"formula": "Cu2ZnSiTe2S2", "space_group": "C2", "property": "spin–orbit splittings at the band edges", "method": {"name": "r²SCAN with spin–orbit coupling", "program": "dft", "known_error": "In our tests on 11 semiconductors with no atom heavier than tellurium, r²SCAN's split-off energies were typically 5% under the measured ones (in Carrier and Wei, arXiv:cond-mat/0403409), while its gaps are usually too narrow, and its spin splittings have had only one test against measurement (Sakano et al., arXiv:1205.3005)."}, "notes": ["The bands, and so the gap, were made self-consistent with spin–orbit coupling, with no atom moved.", "Coordinates of k are in the reciprocal axes of the conventional cell.", "The remaining notes are on the crystal's structure and ground state.", "r²SCAN puts Cu's and Ag's filled d levels too high, so such a compound's gap is typically 0.6 to 1.1 eV too narrow, and can close."], "values": {"r²SCAN_gap_without_the_coupling_eV": 1.11, "r²SCAN_gap_with_the_coupling_eV": 1.03, "valence_top_at": "near k = (0.09, 0, −0.03)", "conduction_bottom_at": "Γ", "valence_split_off_energy_eV": 0.23, "valence_spin_splitting_meV": 33, "valence_spin_splitting_coefficient_α_eV_Å": 0.32, "conduction_spin_splitting_meV": 0, "conduction_spin_splitting_coefficient_α_eV_Å": 0.27}, "structure": {"cell": {"a": 12.405, "b": 5.602, "c": 5.575, "beta": 115.35}, "sites": [["Cu", "4c", 0.2496, 0, 0.3062], ["Zn", "2a", 0, 0.4745, 0], ["Si", "2b", 0, 0.0402, 0.5], ["Te", "4c", 0.1335, 0.7689, 0.871], ["S", "4c", 0.1192, 0.245, 0.383]], "relaxed_in": "r²SCAN", "starting_structure": "a calculated one from the Open Quantum Materials Database"}, "ground_state": {"method": "r²SCAN", "program": "dft", "energy_above_hull_meV_per_atom": 54, "magnetic_order": "none"}, "notes_on_the_results": {"notes": ["Without the coupling, the valence edge at Γ has three levels within 278 meV. With it, the second pair of levels there lies 106 meV lower than the first, and the third 394 meV lower. That fits one threefold level which the crystal field has split, with a split-off energy of 229 meV, though the levels' orbitals weren't examined.", "Without the coupling, the conduction edge isn't a threefold level that lies clear of the other bands, so it gets no split-off energy.", "Spins at the valence edge: the band's two branches lie 33 meV apart. The edge lies 0.049 Å⁻¹ from Γ, where time reversal makes them meet, and 8.3 meV higher than the band there. Near Γ they part by 2αk, with a linear coefficient α of 0.32 eV Å along [2 0 −1] and next to nothing across it. The spins keep mostly to one axis, roughly along [1 0 −2]. Their component along it makes up 100% of their squared length, with each direction of k weighted by its splitting squared. By the same measure, Rashba's pattern makes up 5%.", "Spins at the conduction edge: the band's two branches lie within 1 meV of each other. Near Γ they part by 2αk, with a linear coefficient α of 0.27 eV Å along [2 0 −1], 0.14 roughly along [1 0 3], and 0.07 at right angles to both. The spins mix Rashba's pattern with Dresselhaus's. Their component along any one axis makes up at most 74% of their squared length, with each direction of k weighted by its splitting squared. By the same measure, Rashba's pattern makes up 78%."]}, "run_times": {"this_property": ["r²SCAN+SOC single point with band energies (8 atoms, 48 k-points, with a search for the band edges over many further k-points): 33 s on 16 vCPUs (AMD EPYC)."]}}